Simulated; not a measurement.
{"formula": "Na2CeInSe4", "space_group": "P2/m", "property": "magnetic ground state among collinear orders", "method": {"name": "r²SCAN+rVV10", "program": "dft", "known_error": "On compounds of Ce, Yb and the actinides in our tests, it told rightly whether a magnet has a net moment or is an antiferromagnet in 29 of 41, and gave moments to 30 of 43 that have no magnetic order. Its competing phases and elements may have used any of our builds. Put on one zero, their energies agreed within 0.13 meV per atom in nine of ten, but about one magnetic run in fifty ended in another state."}, "notes": ["The moments are spins alone, and a site's is that within a sphere whose radius is about 0.4 of its atom's shortest bond.", "The polarisation is averaged over about 0.1 eV.", "r²SCAN leaves the 4f electron of trivalent Ce at the Fermi level, which can make an insulator a metal. A partly filled 4f shell has several states in r²SCAN, and a calculation can end in one that is up to 0.1 eV per atom above the lowest.", "r²SCAN+rVV10 can give a metal moments that are too large, or that the real one lacks, and can choose the wrong order.", "The moment on Ce is the spin alone, without the orbital moment, which opposes the spin and is usually larger."], "caution": "Some of these results are doubtful; see the notes after them.", "values": {"magnetic_order": "ferromagnetic", "kind_of_order_is_decided_in_this_method": false, "net_moment_μB_per_formula_unit": 0.95, "magnetisation_T": 0.054, "site_moments_μB": {"Ce": 0.95}, "spin_polarisation_at_fermi_level_percent": 83, "list_of_orders": [{"order": "spins opposed in none of the Ce–Ce pairs at 4.13 Å, none at 7.14 Å and all at 7.35 Å", "energy_meV_per_magnetic_atom": -0.3}, {"order": "spins opposed in none of the Ce–Ce pairs at 4.13 Å, all at 7.14 Å and all at 7.35 Å", "energy_meV_per_magnetic_atom": 0.0}, {"order": "parallel spins", "energy_meV_per_magnetic_atom": 0}, {"order": "spins opposed in none of the Ce–Ce pairs at 4.13 Å, all at 7.14 Å and none at 7.35 Å", "energy_meV_per_magnetic_atom": 0.1}, {"order": "spins opposed in all of the Ce–Ce pairs at 4.13 Å, none at 7.14 Å and none at 7.35 Å", "energy_meV_per_magnetic_atom": 0.9}]}, "structure": {"cell": {"a": 7.144, "b": 4.129, "c": 7.347, "beta": 109.25}, "sites": [["Na", "1a", 0, 0, 0], ["Na", "1e", 0.5, 0.5, 0], ["Ce", "1f", 0, 0.5, 0.5], ["In", "1g", 0.5, 0, 0.5], ["Se", "2m", 0.2568, 0, 0.7403], ["Se", "2n", 0.2736, 0.5, 0.2713]], "relaxed_in": "r²SCAN+rVV10", "starting_structure": "a calculated one from the Alexandria database"}, "ground_state": {"method": "r²SCAN+rVV10", "program": "dft", "energy_above_hull_meV_per_atom": 40}, "notes_on_the_results": {"notes": ["By their coarse meshes of k-points, the list's energies can be several meV off.", "The magnetic order is undecided, since the lowest states are too close to rank with confidence. One of them has opposed spins and no net moment, and the values are for another.", "No state is clearly lower than this one, of those found from nine collinear starts. The list's distances and energies, per Ce, are from rougher runs with fewer k-points, on the structure relaxed from parallel spins. With the full k-points, and relaxed only where that promised a gain, the best other state lies 0.1 meV per Ce lower. That is so slight that parallel spins are shown by convention. The list leaves out further states, from +1.1 up."]}}